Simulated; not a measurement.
{"step": "Al(C2H5)2(EtCp)* → Al(C2H5)(EtCp)* + C2H5*", "abbreviations": {"EtCp": "ethylcyclopentadienyl, C7H9"}, "face": "IrAl(110)", "about": "Part of a network of reactions for the thermal atomic layer deposition of IrAl on itself. The slab was cut from the crystal at rev-vdW-DF2's lattice (a = 3.006 Å), and is 6.5 Å thick, with its lowest 50% of atoms held and Al and Ir outermost. In rev-vdW-DF2 it had the lowest surface energy, by only 1 to 3%, of 8 endings of 5 low-index faces that aren't polar, each in its smallest cell, at chemical potentials midway between those of the film's equilibria with its two neighbouring solids. In rev-vdW-DF2's tests of this slab with Cl, CO and an adatom, a finer k-mesh than the energies' moved an energy of adsorption by up to 0.04 eV (2.2%), a wider cell (where the site was the same) by 0.02 eV (1.0%), and more held layers by 0.08 eV (4.1%), where the percentages are of those energies' mean size.", "method": "Plane-wave PAW DFT in our DFT code. rev-vdW-DF2 made the structures and vibrations, from starts that learned potentials proposed, and r²SCAN+rVV10, optB88-vdW and RPBE are single points on those structures. optB88-vdW is close kin to rev-vdW-DF2, so their agreement shows little, and RPBE has no dispersion, so it binds large fragments too weakly. A star marks what is adsorbed. Each fragment is alone in its cell on a clean face, where a film that grows is crowded and rough. Energies are electronic, with no zero-point energy unless they say so. The slab is Al56Ir56, with its lowest 56 atoms held, in a cell of 1.79 nm² by 25 Å, with a dipole correction. Its k-mesh is 2×2 shifted for structures and 2×2 shifted for energies, which are extrapolated from a Gaussian smearing of 0.2 eV. Each energy had a search for lower electronic states. rev-vdW-DF2's also tested for a magnet, and the other methods have spin only where it found one. Wavenumbers are with the slab held still, so by the reduced mass the stretch of a bond to one of its atoms is too low, by up to about half where that atom is much the lighter. Reactants and products are each at their lowest found, and apart, from runs that aren't among those timed here. Free molecules and solids were relaxed in rev-vdW-DF2 too, in cells and meshes of their own, and each method has one cutoff for them and the slab. Atoms count as bonded within 1.22 times the sum of their covalent radii plus 0.1 Å, and hollows of different stacking aren't told apart.", "search": "The learned potential PET-MAD began 18 scans and 40 guesses with the bonds half made, and refined the lowest, which it also tried at 24 other places. Another learned potential climbed from 32 copies of the lowest tops. DFT tried 1 of the lowest paths, and a lower one may exist. Moves between sites and conformers are taken to be faster than the step. One calculator jumped between all these structures, which is the likely cause of any warning on its trajectory's energy.", "known_errors": ["Against 15 barriers of small molecules on Ru, Rh, Ir and NiAl, derived from measurements (three are those of functionals that match molecular beams, one of them RPBE), the mean absolute error was 0.41 eV (46% of the mean size) in rev-vdW-DF2, 0.50 (55%) in r²SCAN+rVV10, 0.35 (39%) in optB88-vdW and 0.16 (18%) in RPBE. On average rev-vdW-DF2 put the 7 from the gas 0.56 eV (77%) too low, the 5 splittings on the surface 0.29 eV (31%) too low and the 3 recombinations 0.28 eV (22%) too high. In rev-vdW-DF2, 29 differences between them of over 0.2 eV (0.87 on average) were 58% off, and 86% had the right sign. So rev-vdW-DF2 missed our pass mark (0.2 eV and 25%, with differences under 50% off and 85% right in sign). RPBE met it. Trends between faces are barely tested. No measured case had a halogen, a precursor or a large ligand, or was on Mo or a silicide.", "In all 26 whole reactions that were checked against tabulated enthalpies (of metal halides, carbonyls and RuO₄), all four methods put the way from the gaseous precursor to the film too far uphill, by a mean 1.6 to 1.9 eV a molecule (47% to 57% of the mean size). Their spread doesn't show this error, and how it's shared among the steps is unknown.", "A random 162 steps were searched again on PET-MAD alone, about three times as hard and from another seed. In rev-vdW-DF2 its top was over 0.1 eV lower (about 14% of a typical barrier) in 24, and that much higher in 11. Only 10 of the lower ones were converged saddles that lead to the products, and those were at most 0.5 eV lower.", "As a test of the program alone, VASP made r²SCAN+rVV10 single points on the same structures for 1099 steps of smaller fragments without spin. Its barriers differed from our DFT code's by a mean 0.004 eV (0.6% of their mean size), and by at most 0.03."], "outcome": "The top is a saddle that was converged on DFT's forces, with a negative curvature along its mode. DFT relaxations from its two sides gave the structures before and after it. Those could stop at 0.05 eV/Å, so either may be a shelf and no true minimum.", "top_above_the_reactants_eV": {"rev-vdW-DF2": 0.52, "r²SCAN+rVV10": 0.49, "optB88-vdW": 0.58, "RPBE": 0.47, "range": "0.11 eV, 21% of their mean size (0.09 eV without RPBE)"}, "top_above_the_free_molecule_eV": {"rev-vdW-DF2": -2.83, "r²SCAN+rVV10": -3.47, "optB88-vdW": -2.49, "RPBE": -0.49, "range": "2.98 eV, 128% of their mean size (0.98 eV without RPBE)", "signs": "agree"}, "reaction_energy_eV": {"rev-vdW-DF2": -0.23, "r²SCAN+rVV10": -0.18, "optB88-vdW": -0.23, "RPBE": -0.46, "range": "0.28 eV, 102% of their mean size (0.05 eV without RPBE)", "signs": "agree"}, "rates": {"about": "By transition-state theory, at kT/h over the highest in free energy of the top and the two sides, with no tunnelling, diffusion or count of equivalent paths. Where two fragments meet, a constant is per site, and is to be multiplied by both coverages. The adsorbate's atoms vibrate harmonically on a rigid slab, with imaginary modes and those under 50 cm⁻¹ raised to that, which understates the entropy of what is loosely bound.", "°C": [200, 300, 400], "forward": {"rev-vdW-DF2_zero_point_change_to_the_top_eV": -0.08, "rev-vdW-DF2_prefactor_over_the_top_at_300_°C_per_s": "1.6e+13", "log10_rate_constant_per_s": {"rev-vdW-DF2": [8.4, 9.3, 10.0], "r²SCAN+rVV10": [8.8, 9.6, 10.2], "optB88-vdW": [7.8, 8.8, 9.5], "RPBE": [9.0, 9.8, 10.4], "range": [1.2, 1.0, 0.9], "range_without_RPBE": [1.0, 0.8, 0.7]}}, "backward": {"rev-vdW-DF2_zero_point_change_to_the_top_eV": -0.08, "rev-vdW-DF2_prefactor_over_the_top_at_300_°C_per_s": "1.8e+12", "log10_rate_constant_per_s": {"rev-vdW-DF2": [5.0, 6.3, 7.2], "r²SCAN+rVV10": [5.9, 7.0, 7.8], "optB88-vdW": [4.4, 5.8, 6.8], "RPBE": [3.1, 4.8, 5.9], "range": [2.8, 2.2, 1.9], "range_without_RPBE": [1.5, 1.2, 1.0]}}, "from_the_gas": {"about": "Of an ideal gas that is trapped at every collision, and then either leaves or takes this step, on 15 sites a nm².", "collisions_per_site_and_s_at_10_Pa": [6000.0, 5500.0, 5100.0], "log10_chance_per_collision": {"rev-vdW-DF2": [0.0, 0.0, 0.0], "r²SCAN+rVV10": [0.0, 0.0, 0.0], "optB88-vdW": [0.0, 0.0, 0.0], "RPBE": [-2.9, -3.8, -4.4], "range": [2.9, 3.8, 4.4], "range_without_RPBE": [0.0, 0.0, 0.0]}}}, "in_rev-vdW-DF2": {"apart": {"Al(C2H5)2(EtCp)*": "Al to 1 Al and 2 Ir; C to 1 Ir (×5); C to 1 Al", "Al(C2H5)(EtCp)*": "Al to 2 Al and 2 Ir; C to 1 Ir (×4); C to 1 Al", "C2H5*": "C to 1 Ir"}, "along_the_path": {"before": {"eV_against_the_top_on_the_structures_mesh": -0.52, "parting_Al1–C9_Å": 2.41, "bonded": "Al to 1 Al and 2 Ir; C to 1 Ir (×5); C to 1 Al"}, "top": {"eV_against_the_top_on_the_structures_mesh": 0.0, "parting_Al1–C9_Å": 3.53, "bonded": "Al to 1 Al and 2 Ir; C to 1 Al and 1 Ir; C to 1 Ir (×4); C to 1 Al"}, "after": {"eV_against_the_top_on_the_structures_mesh": -0.72, "parting_Al1–C9_Å": 4.58, "bonded": "Al to 2 Al and 2 Ir; C to 1 Ir (×5); C to 1 Al"}}, "at_the_top": {"bonds_to_the_slab_Å": {"Al1–Ir(s)": [2.45, 2.65], "Al1–Al(s)": [2.57], "C9–Al(s)": [2.35], "C9–Ir(s)": [2.45], "C23–Ir(s)": [2.26], "C24–Ir(s)": [2.22], "C26–Al(s)": [2.3], "C28–Ir(s)": [2.21], "C30–Ir(s)": [2.22]}, "own_bonds_Å": {"Al1–C2": 1.98, "C2–C5": 1.54, "C9–C12": 1.54, "C16–C20": 1.53, "C20–C23": 1.52, "C23–C24": 1.45, "Al1–C26": 2.18, "C24–C26": 1.52, "C26–C28": 1.52, "C23–C30": 1.51, "C28–C30": 1.45}, "bader_charge_e": -0.08, "bader_charges_e": {"Al1": 2.07, "C2": -0.65, "C5": 0.03, "C9": -0.45, "C12": -0.01, "C16": 0.02, "C20": 0.04, "C23": -0.12, "C24": -0.14, "C26": -0.7, "C28": -0.13, "C30": -0.16}, "work_function_eV": {"clean": 5.18, "with_it": 4.3}, "d_band_centre_of_the_bonded_atoms_when_clean_eV": -1.7, "largest_move_of_a_slab_atom_Å": 0.18, "wavenumbers_cm-1": "45i 39 57 82 96 102 104 122 137 160 168 179 201 216 228 241 242 256 258 266 294 308 356 401 404 446 543 580 609 622 627 753 764 826 862 878 887 902 923 931 932 947 947 961 970 974 994 1027 1035 1057 1092 1127 1150 1165 1171 1175 1212 1234 1249 1290 1316 1321 1348 1355 1365 1366 1391 1420 1423 1425 1433 1444 1450 1456 2564 2848 2870 2896 2900 2904 2907 2918 2933 2948 2965 2970 2980 2981 2985 3014 3042 3051 3054", "structure_Å": "Al1 0.00 0.00 1.83; C2 0.42 -0.75 3.61; H3 0.95 -1.71 3.47; H4 -0.51 -0.98 4.16; C5 1.31 0.21 4.43; H6 1.55 -0.20 5.43; H7 0.81 1.18 4.61; H8 2.26 0.42 3.92; C9 -2.08 -2.85 1.76; H10 -1.93 -1.85 2.19; H11 -3.21 -2.97 1.87; C12 -1.39 -3.88 2.66; H13 -0.29 -3.81 2.62; H14 -1.70 -3.70 3.71; H15 -1.64 -4.93 2.41; C16 -5.47 2.47 3.32; H17 -6.32 2.92 3.87; H18 -5.00 1.74 3.99; H19 -5.89 1.92 2.47; C20 -4.48 3.55 2.89; H21 -5.02 4.39 2.40; H22 -4.01 3.99 3.79; C23 -3.34 3.08 2.00; C24 -2.86 1.71 1.97; H25 -3.45 0.92 2.44; C26 -1.35 1.68 2.18; H27 -1.18 1.42 3.25; C28 -0.94 3.12 1.97; H29 -0.02 3.48 2.44; C30 -2.11 3.96 1.93; H31 -2.14 4.95 2.41; Al(s) -1.16 1.28 -0.08; Ir(s) 1.33 0.40 -0.19; Ir(s) -1.22 -1.35 -0.10; Al(s) -1.10 -3.98 -0.06; Ir(s) -3.58 -2.99 -0.18; Ir(s) -3.60 2.21 -0.07; Ir(s) -1.19 3.88 -0.09"}}, "notes": ["Whatever has over nine atoms other than H is in a wider cell than the rest. Each energy is taken against its own cell's clean slab.", "No barrier was sought between the gas and its adsorbed state."], "doubts": ["Some of these results are doubtful; see the notes after them."], "notes_on_the_results": {"doubts": ["Al(C2H5)2(EtCp)* has a ring that lies on the slab, and holds its Al by only one carbon, so it's well on the way to splitting.", "Al(C2H5)(EtCp)* has a ring that lies on the slab, and holds its Al by only one carbon, so it's well on the way to splitting."]}, "run_times": ["a search for a fragment's poses with the learned potential PET-MAD (143 atoms): 1,556 s on 16 vCPUs (AMD EPYC).", "a search for a step's saddles with the learned potential PET-MAD (143 atoms): 2,622 s on 16 vCPUs (Intel Xeon).", "rev-vdW-DF2 search for a saddle and its ends in our DFT code, with the learned potential PET-MAD choosing the steps (143 atoms): 669 s on 16 vCPUs (AMD EPYC).", "rev-vdW-DF2 relaxation of a slab in our DFT code (112 atoms): 81 s on 16 vCPUs (AMD EPYC).", "rev-vdW-DF2 single point on a slab in our DFT code, with a search for lower electronic states, 3 runs (112 to 143 atoms): 57 to 977 s each on 16 vCPUs (AMD EPYC, Intel Xeon).", "r²SCAN+rVV10 single point on a slab in our DFT code, with a search for lower electronic states, 2 runs (112 to 143 atoms): 245 to 651 s each on 16 vCPUs (AMD EPYC, Intel Xeon).", "optB88-vdW single point on a slab in our DFT code, with a search for lower electronic states, 2 runs (112 to 143 atoms): 75 to 163 s each on 16 vCPUs (AMD EPYC, Intel Xeon).", "RPBE single point on a slab in our DFT code, with a search for lower electronic states, 2 runs (112 to 143 atoms): 50 to 93 s each on 16 vCPUs (AMD EPYC, Intel Xeon).", "searches for saddles and their ends with a learned potential, and not DFT (143 atoms): 42 s on one shared H100.", "rev-vdW-DF2 force constants of an adsorbate by finite differences in our DFT code, 6 runs (143 atoms): 677 to 3,556 s each on 16 vCPUs (AMD EPYC, Intel Xeon)."]}